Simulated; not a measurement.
{"formula": "Nb7Ga3", "space_group": "C2/m", "property": "relaxed structure and formation energy", "method": {"name": "r²SCAN", "program": "dft", "known_error": "On alloys and other crystals with few anions or none in our tests, it missed measured formation enthalpies by 0.05 eV per atom and volumes by 1.5% on average. Its competing phases and elements may have used any of our builds. Put on one zero, their energies agreed within 0.13 meV per atom in nine of ten, but about one magnetic run in fifty ended in another state."}, "notes": ["The hull is built from a list of measured and predicted phases of these elements, in the same method. Most of those were relaxed by a learned potential and then loosely by DFT, which in a few left the potential's cell as it was.", "In our tests the cohesive energies of 22 transition metals missed by 0.4 eV per atom on average, and a compound carries its elements' errors in proportion.", "The states at the Fermi level are averaged over about 0.1 eV.", "A label such as Nb1 counts that element's sites, in the structure's order.", "The formation energy is relative to bcc Nb and α-Ga.", "Our list of phases has no other structure of this formula, so none was compared."], "structure": {"cell": {"a": 14.436, "b": 4.513, "c": 5.558, "beta": 109.77}, "sites": [["Nb", "2a", 0, 0, 0], ["Nb", "4i", 0.1982, 0, 0.7423], ["Nb", "4i", 0.3952, 0, 0.6182], ["Nb", "4i", 0.3982, 0, 0.1173], ["Ga", "2c", 0, 0, 0.5], ["Ga", "4i", 0.1982, 0, 0.2309]], "relaxed_in": "r²SCAN", "before_relaxation": {"source": "a calculated one from the Alexandria database", "space_group": "C2/m", "cell": {"a": 14.531, "b": 4.516, "c": 5.622, "beta": 109.8}, "sites": [["Nb", "2a", 0, 0, 0], ["Nb", "4i", 0.1975, 0, 0.749], ["Nb", "4i", 0.3949, 0, 0.6135], ["Nb", "4i", 0.3986, 0, 0.1143], ["Ga", "2c", 0, 0, 0.5], ["Ga", "4i", 0.198, 0, 0.2374]]}}, "values": {"formation_energy_eV_per_atom": -0.262, "energy_above_hull_meV_per_atom": 75, "cohesive_energy_eV_per_atom": 5.62, "band_gap_eV": 0.0, "states_at_fermi_level_per_eV_per_atom": 0.61, "unenhanced_sommerfeld_coefficient_mJ_per_K2_per_mol_of_atoms": 1.44, "density_g_per_cm3": 8.38, "volume_Å3_per_atom": 17.04, "magnetic_order": "none", "dimensions_of_bonding": 3, "is_polar": false, "nearest_neighbours_Å": {"Nb–Ga": 2.68, "Nb–Nb": 2.76}, "neighbours": {"Nb1": "4 Ga (2 at 2.71 and 2 at 2.78 Å) and 8 Nb (4 at 2.89 and 4 at 3.12 Å) [cuboctahedron]", "Nb2": "5 Ga (2 at 2.68, 2 at 2.72 and 1 at 2.84 Å) and 6 Nb at 2.89 to 3.15 Å", "Nb3": "8 Nb at 2.76 to 3.15 Å and 5 Ga (2 at 2.89, 2 at 2.91 and 1 at 2.93 Å)", "Nb4": "8 Nb at 2.76 to 2.93 Å and 5 Ga (2 at 2.99, 2 at 3.11 and 1 at 3.16 Å)", "Ga1": "12 Nb at 2.72 to 3.11 Å [cuboctahedron]", "Ga2": "11 Nb at 2.68 to 3.16 Å"}, "shortest_distances_of_other_pairs_Å": {"Ga–Ga": 3.64}, "lowest_mixture_of_other_formulas": [{"formula": "Nb3Ga2", "space_group": "P4/mbm", "share_of_atoms": 0.75, "formation_energy_eV_per_atom": -0.449, "structure_is_from": "the Materials Project"}, {"formula": "Nb", "share_of_atoms": 0.25}], "energy_above_that_mixture_meV_per_atom": 75}, "notes_on_the_results": {"notes": ["DFT reaches this structure both by itself and after a learned potential has taken the relaxation's first steps. No distortion of lower symmetry was looked for, except any that an order of spins or orbitals brings, so the crystal may be unstable against one.", "No lower state came from starting with parallel or opposed spins."]}, "run_times": {"relaxation_and_ground_state": ["The learned potential PET-MAD, first guess at the structure, which DFT may not use (10 atoms): 12 s on 4 vCPUs (AMD EPYC).", "r²SCAN single point, 4 runs (10 atoms): from 10 s (200 k-points, light settings) to 15 s (60 k-points, spin-polarised) on 4 vCPUs (AMD EPYC), summing to 50 s.", "r²SCAN single point, 9 runs: from 8 s (10 atoms, 200 k-points, spin-polarised, light settings) to 18 s (20 atoms, 120 k-points, spin-polarised, light settings) on 16 vCPUs, summing to 1.8 min.", "r²SCAN relaxation, 2 runs (10 atoms): 8 s (100 k-points, 5 steps) and 27 s (243 k-points, 14 steps) on 16 vCPUs (AMD EPYC).", "r²SCAN single point with band energies (10 atoms, 288 k-points, bands at 372 k-points): 13 s on 16 vCPUs (AMD EPYC).", "Together these used 46 vCPU-minutes."]}}